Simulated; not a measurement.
{"formula": "HfP2S6", "space_group": "R3", "property": "Raman spectrum", "method": {"name": "harmonic modes at Γ, from force constants by displacements in r²SCAN+rVV10, and Born charges and Raman tensors by perturbation theory in r²SCAN, with Placzek's formula for a powder's areas at 532 nm and 300 K, off resonance", "program": "The DFT code, with our own scripts for the modes, their symmetries and their areas", "known_error": "In our tests on 40 insulators, half of 110 measured Raman lines were met within 1.4%, and nine in ten within 7%; the line of largest area was the one that is measured strongest in 8 of 10 crystals (whose spectra we took from memory), and no efficiency was set against a measured one."}, "notes": ["Strongest means of largest area. Widths aren't calculated, and a narrow line may stand taller.", "Only a few kinds of bond are examined in naming a mode's motion, so it may also stretch others.", "Stability away from Γ wasn't calculated.", "The values leave out spin–orbit coupling.", "The remaining notes are on the crystal's structure and ground state.", "The gap in r²SCAN+rVV10 is typically 20 to 30% too narrow, by our tests."], "caution": "Some of these results are doubtful; see the notes after them.", "values": {"lines_allowed_by_symmetry": 16, "strongest_line_cm-1": 397, "strongest_line_percent_of_area": 26, "strongest_line_efficiency_1e-9_per_cm_per_sr": 1100, "total_efficiency_1e-9_per_cm_per_sr": 4500, "lines": [{"frequency_cm-1": 102, "symmetry": "A", "area_percent_of_strongest": "<1", "kinetic_energy_and_motion": "S 67%, Hf 26%; turns P₂S₆ groups"}, {"frequency_cm-1": 109, "symmetry": "E", "area_percent_of_strongest": 2, "kinetic_energy_and_motion": "S 86%"}, {"frequency_cm-1": 135, "symmetry": "A", "area_percent_of_strongest": 29, "kinetic_energy_and_motion": "S 100%; bends P₂S₆ groups"}, {"frequency_cm-1": 140, "symmetry": "E", "area_percent_of_strongest": 5, "kinetic_energy_and_motion": "S 59%, Hf 37%"}, {"frequency_cm-1": 166, "symmetry": "A", "area_percent_of_strongest": "<1", "kinetic_energy_and_motion": "S 42%, P 37%, Hf 21%"}, {"frequency_cm-1": 182, "symmetry": "E", "area_percent_of_strongest": 4, "kinetic_energy_and_motion": "S 80%, P 15%; bends P₂S₆ groups"}, {"frequency_cm-1": 218, "symmetry": "E", "area_percent_of_strongest": 23, "kinetic_energy_and_motion": "S 73%, P 23%; bends P₂S₆ groups"}, {"frequency_cm-1": 279, "symmetry": "E", "area_percent_of_strongest": 64, "kinetic_energy_and_motion": "S 88%; bends P₂S₆ groups"}, {"frequency_cm-1": 282, "symmetry": "E", "area_percent_of_strongest": 56, "kinetic_energy_and_motion": "S 91%; bends P₂S₆ groups"}, {"frequency_cm-1": 286, "symmetry": "A", "area_percent_of_strongest": 83, "kinetic_energy_and_motion": "S 95%; bends P₂S₆ groups"}, {"frequency_cm-1": 343, "symmetry": "A", "area_percent_of_strongest": "<1", "kinetic_energy_and_motion": "S 73%, P 16%; bends P₂S₆ groups"}, {"frequency_cm-1": 397, "symmetry": "A", "area_percent_of_strongest": 100, "kinetic_energy_and_motion": "S 88%"}, {"frequency_cm-1": 443, "symmetry": "A", "area_percent_of_strongest": "<1", "kinetic_energy_and_motion": "S 74%, P 26%; stretches P–S symmetrically"}, {"frequency_cm-1": 558, "symmetry": "E", "area_percent_of_strongest": 7, "kinetic_energy_and_motion": "P 62%, S 38%; stretches P–S antisymmetrically"}, {"frequency_cm-1": 568, "symmetry": "E", "area_percent_of_strongest": 9, "kinetic_energy_and_motion": "P 60%, S 40%; stretches P–S antisymmetrically"}, {"frequency_cm-1": 580, "symmetry": "A", "area_percent_of_strongest": 10, "kinetic_energy_and_motion": "P 82%, S 18%; stretches P–S symmetrically"}], "optical_modes_by_where_symmetry_allows_them": {"Raman and infrared": "8A + 8E"}, "mean_electronic_permittivity": 5.85}, "structure": {"cell": {"a": 6.117, "c": 19.374}, "sites": [["Hf", "3a", 0, 0, 0], ["P", "3a", 0, 0, 0.2765], ["P", "3a", 0, 0, 0.3893], ["S", "9b", -0.001, 0.3611, 0.751], ["S", "9b", 0.0008, 0.636, 0.5816]], "relaxed_in": "r²SCAN+rVV10", "starting_structure": "a calculated one from the Alexandria database"}, "ground_state": {"method": "r²SCAN+rVV10", "program": "dft", "energy_above_hull_meV_per_atom": 0, "magnetic_order": "none"}, "notes_on_the_results": {"notes": ["The line at 286 cm⁻¹ is 83% as strong as the strongest, so a small error could make them change places.", "In the vibration at 397 cm⁻¹, with the largest move of an atom taken as 0.1 Å, the first-order changes of length include +0.07 Å for P–S (2.03 Å long), +0.13 Å for P–P (2.19 Å long) and −0.07 to −0.06 Å for Hf–S (2.55 Å long).", "For the three strongest lines, the sites with at least 15% of the kinetic energy are: S2 (45%) and S1 (43%) in the A line at 397 cm⁻¹; S1 (49%) and S2 (45%) in the A line at 286 cm⁻¹; S1 (84%) in the E line at 279 cm⁻¹. An element's sites are numbered in the structure's order.", "With a least direct gap of only 2.33 eV in r²SCAN+rVV10, the Raman strengths are rough, and in our test a gap of 1.2 eV gave ZnO the wrong strongest line. They grow fast as a gap narrows, so any error in the gap shows in them, and a laser of 2.33 eV that is near the real gap, or above it, gives other strengths, by resonance.", "Polar modes are given at their transverse frequencies, with only the Raman area that is scattered within about 15 cm⁻¹ of those. Their longitudinal and oblique waves scatter at other frequencies, up to 606 cm⁻¹, and are left out of the lines, the total and the shares."]}, "run_times": {"this_property": ["r²SCAN+rVV10 finite-difference Γ-point phonons with their ground state (9 atoms, 81 k-points): 52 s on 16 vCPUs (Intel Xeon).", "r²SCAN DFPT permittivity and Born charges with their ground state (9 atoms, 81 k-points, further k-points of its own for the field's response): 17 s on 16 vCPUs (Intel Xeon).", "r²SCAN DFPT Raman tensors and χ⁽²⁾ with their ground state (9 atoms, 4×4×4 k-mesh, further k-points of its own for the field's response): 2.7 min on 16 vCPUs (Intel Xeon).", "Together these used 62 vCPU-minutes."]}}